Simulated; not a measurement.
{"formula": "MoMn2", "space_group": "Fd-3m", "property": "plasma frequency and Fermi velocity", "method": {"name": "r²SCAN", "program": "The DFT code and BoltzTraP2 26.3.1", "known_error": "In our tests on 28 metals, its plasma frequencies missed the measured ones by 13% in the median and were mostly too high, most of all in the magnets Fe and FeSn, at 1.7 and 2.6 times the measured."}, "notes": ["BoltzTraP2 interpolated the bands from 129 irreducible k-points. The sums over the Fermi surface are at 300 K, without spin–orbit coupling, averaged over magnetic domains. The plasma frequency is Drude's, unscreened. All electrons are taken to have one mean free path λ, which isn't calculated. Correlations that make electrons heavier are left out.", "These are the figures of the magnetic order that is given, and can change much with that order.", "The remaining notes are on the crystal's structure and ground state.", "r²SCAN can give a metal moments that are too large, or that the real one lacks, and can choose the wrong order."], "caution": "The crystal's structure or ground state is in some doubt; see the notes after the results.", "values": {"plasma_frequency_eV": 2.28, "rms_fermi_velocity_1e5_m_per_s": 2.05, "resistivity_times_mean_free_path_1e-16_ohm_m2": 20.8}, "structure": {"origin_choice": 2, "cell": {"a": 6.901}, "sites": [["Mo", "8a", 0.125, 0.125, 0.125], ["Mn", "16d", 0.5, 0.5, 0.5]], "relaxed_in": "r²SCAN", "starting_structure": "a calculated one from the Open Quantum Materials Database"}, "ground_state": {"method": "r²SCAN", "program": "dft", "energy_above_hull_meV_per_atom": 128, "magnetic_order": "antiferromagnetic"}, "notes_on_the_results": {"notes": ["On their own k-mesh, these sums have 0.64 states per eV and atom at the Fermi level.", "The remaining notes are on the crystal's structure and ground state.", "Another structure of this formula, one built by analogy with a form of MoFe₂, in space group P6_3/mmc, lies 29 meV per atom below the crystal.", "In its magnetic order, a distortion strains the crystal by up to 0.5% and shifts atoms by up to 0.06 Å, which is averaged out in the structure that is given."]}, "run_times": {"this_property": ["r²SCAN single point with band energies, 3 runs (12 atoms, 490 k-points, spin-polarised): from 25 s (bands at 60 k-points) to 55 s (bands at 320 k-points) on 16 vCPUs (AMD EPYC), summing to 1.8 min.", "BoltzTraP2, band interpolation and Boltzmann transport, 2 runs (12 atoms): 4 s (16 bands, 60 irreducible k-points) and 5 s (20 bands, 129 irreducible k-points) on 4 vCPUs (AMD EPYC).", "Together these used 29 vCPU-minutes."]}}